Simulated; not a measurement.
{"step": "PF3* → PF2* + F*", "face": "RuAl(110)", "about": "Part of a network of reactions for the thermal atomic layer deposition of RuAl on itself. The slab was cut from the crystal at rev-vdW-DF2's lattice (a = 2.993 Å), and is 6.3 Å thick, with its lowest 50% of atoms held and Al and Ru outermost. In rev-vdW-DF2 its surface energy is 42% above that of the lowest face that was tried, (100), at chemical potentials midway between those of the film's equilibria with its two neighbouring solids. In rev-vdW-DF2's tests of this slab with Cl, CO and an adatom, a finer k-mesh than the energies' moved an energy of adsorption by up to 0.007 eV (0.4%), a wider cell (where the site was the same) by 0.01 eV (0.6%), and more held layers by 0.05 eV (2.7%), where the percentages are of those energies' mean size. The clean slab has no moment in rev-vdW-DF2, but r²SCAN+rVV10 has a magnetic state that is 1 meV an atom lower, which isn't used.", "method": "Plane-wave PAW DFT in our DFT code. rev-vdW-DF2 made the structures and vibrations, from starts that learned potentials proposed, and r²SCAN+rVV10, optB88-vdW and RPBE are single points on those structures. optB88-vdW is close kin to rev-vdW-DF2, so their agreement shows little, and RPBE has no dispersion, so it binds large fragments too weakly. A star marks what is adsorbed. Each fragment is alone in its cell on a clean face, where a film that grows is crowded and rough. Energies are electronic, with no zero-point energy unless they say so. The slab is Al32Ru32, with its lowest 32 atoms held, in a cell of 1.01 nm² by 22.5 Å, with a dipole correction. Its k-mesh is 2×2 shifted for structures and 3×3 for energies, which are extrapolated from a Gaussian smearing of 0.2 eV. Each energy had a search for lower electronic states. rev-vdW-DF2's also tested for a magnet, and the other methods have spin only where it found one. Wavenumbers are with the slab held still, so by the reduced mass the stretch of a bond to one of its atoms is too low, by up to about half where that atom is much the lighter. Reactants and products are each at their lowest found, and apart, from runs that aren't among those timed here. Free molecules and solids were relaxed in rev-vdW-DF2 too, in cells and meshes of their own, and each method has one cutoff for them and the slab. Atoms count as bonded within 1.22 times the sum of their covalent radii plus 0.1 Å, and hollows of different stacking aren't told apart.", "search": "The learned potential PET-MAD began 18 scans and 40 guesses with the bonds half made, and refined the lowest, which it also tried at 24 other places. Another learned potential climbed from 32 copies of the lowest tops. DFT tried 3 of the lowest paths, and a lower one may exist. Moves between sites and conformers are taken to be faster than the step. One calculator jumped between all these structures, which is the likely cause of any warning on its trajectory's energy.", "known_errors": ["Against 15 barriers of small molecules on Ru, Rh, Ir and NiAl, derived from measurements (three are those of functionals that match molecular beams, one of them RPBE), the mean absolute error was 0.41 eV (46% of the mean size) in rev-vdW-DF2, 0.50 (55%) in r²SCAN+rVV10, 0.35 (39%) in optB88-vdW and 0.16 (18%) in RPBE. On average rev-vdW-DF2 put the 7 from the gas 0.56 eV (77%) too low, the 5 splittings on the surface 0.29 eV (31%) too low and the 3 recombinations 0.28 eV (22%) too high. In rev-vdW-DF2, 29 differences between them of over 0.2 eV (0.87 on average) were 58% off, and 86% had the right sign. So rev-vdW-DF2 missed our pass mark (0.2 eV and 25%, with differences under 50% off and 85% right in sign). RPBE met it. Trends between faces are barely tested. No measured case had a halogen, a precursor or a large ligand, or was on Mo or a silicide.", "A random 162 steps were searched again on PET-MAD alone, about three times as hard and from another seed. In rev-vdW-DF2 its top was over 0.1 eV lower (about 14% of a typical barrier) in 24, and that much higher in 11. Only 10 of the lower ones were converged saddles that lead to the products, and those were at most 0.5 eV lower.", "As a test of the program alone, VASP made r²SCAN+rVV10 single points on the same structures for 1099 steps of smaller fragments without spin. Its barriers differed from our DFT code's by a mean 0.004 eV (0.6% of their mean size), and by at most 0.03."], "outcome": "The top is a saddle that was converged on DFT's forces, with a negative curvature along its mode. DFT relaxations from its two sides gave the structures before and after it. Those could stop at 0.05 eV/Å, so either may be a shelf and no true minimum.", "top_above_the_reactants_eV": {"rev-vdW-DF2": 0.63, "r²SCAN+rVV10": 0.7, "optB88-vdW": 0.59, "RPBE": 0.76, "range": "0.17 eV, 25% of their mean size (0.11 eV without RPBE)"}, "top_above_the_free_molecule_eV": {"rev-vdW-DF2": -1.43, "r²SCAN+rVV10": -1.72, "optB88-vdW": -1.43, "RPBE": -0.74, "range": "0.98 eV, 74% of their mean size (0.29 eV without RPBE)", "signs": "agree"}, "reaction_energy_eV": {"rev-vdW-DF2": -0.51, "r²SCAN+rVV10": -0.46, "optB88-vdW": -0.5, "RPBE": -0.27, "range": "0.24 eV, 55% of their mean size (0.05 eV without RPBE)", "signs": "agree"}, "rates": {"about": "By transition-state theory, at kT/h over the highest in free energy of the top and the two sides, with no tunnelling, diffusion or count of equivalent paths. Where two fragments meet, a constant is per site, and is to be multiplied by both coverages. The adsorbate's atoms vibrate harmonically on a rigid slab, with imaginary modes and those under 50 cm⁻¹ raised to that, which understates the entropy of what is loosely bound.", "°C": [200, 300, 400], "forward": {"rev-vdW-DF2_zero_point_change_to_the_top_eV": -0.05, "rev-vdW-DF2_prefactor_over_the_top_at_300_°C_per_s": "8.3e+12", "log10_rate_constant_per_s": {"rev-vdW-DF2": [6.7, 7.8, 8.6], "r²SCAN+rVV10": [5.9, 7.2, 8.1], "optB88-vdW": [7.1, 8.2, 8.9], "RPBE": [5.2, 6.6, 7.6], "range": [1.9, 1.6, 1.3], "range_without_RPBE": [1.2, 1.0, 0.8]}}, "backward": {"rev-vdW-DF2_zero_point_change_to_the_top_eV": 0.0, "rev-vdW-DF2_prefactor_over_the_top_at_300_°C_per_s": "7.9e+12", "log10_rate_constant_per_s": {"rev-vdW-DF2": [0.8, 2.9, 4.4], "r²SCAN+rVV10": [0.5, 2.7, 4.2], "optB88-vdW": [1.2, 3.3, 4.7], "RPBE": [1.8, 3.7, 5.1], "range": [1.3, 1.0, 0.9], "range_without_RPBE": [0.7, 0.6, 0.5]}}, "from_the_gas": {"about": "Of an ideal gas that is trapped at every collision, and then either leaves or takes this step, on 15 sites a nm².", "collisions_per_site_and_s_at_10_Pa": [8600.0, 7800.0, 7200.0], "log10_chance_per_collision": {"rev-vdW-DF2": [0.0, 0.0, 0.0], "r²SCAN+rVV10": [0.0, 0.0, 0.0], "optB88-vdW": [0.0, 0.0, 0.0], "RPBE": [0.0, 0.0, 0.0], "range": [0.0, 0.0, 0.0], "range_without_RPBE": [0.0, 0.0, 0.0]}}}, "in_rev-vdW-DF2": {"apart": {"PF3*": "P to 1 Ru", "F*": "F to 2 Al", "PF2*": "P to 2 Al and 2 Ru"}, "along_the_path": {"before": {"eV_against_the_top_on_the_structures_mesh": -0.62, "parting_P2–F3_Å": 1.59, "bonded": "P to 1 Ru"}, "top": {"eV_against_the_top_on_the_structures_mesh": 0.0, "parting_P2–F3_Å": 2.36, "bonded": "P to 1 Al and 1 Ru; F to 1 Al"}, "after": {"eV_against_the_top_on_the_structures_mesh": -0.12, "parting_P2–F3_Å": 3.29, "bonded": "P to 1 Ru; F to 1 Al"}}, "at_the_top": {"bonds_to_the_slab_Å": {"P2–Ru(s)": [2.09], "P2–Al(s)": [2.93], "F3–Al(s)": [1.79]}, "own_bonds_Å": {"F1–P2": 1.58, "P2–F4": 1.58}, "bader_charge_e": -0.7, "bader_charges_e": {"F1": -0.79, "P2": 1.72, "F3": -0.85, "F4": -0.79}, "work_function_eV": {"clean": 4.91, "with_it": 5.13}, "d_band_centre_of_the_bonded_atoms_when_clean_eV": -0.83, "largest_move_of_a_slab_atom_Å": 0.14, "wavenumbers_cm-1": "122i 41 56 75 137 198 233 253 423 460 793 838", "structure_Å": "F1 0.00 0.00 3.25; P2 0.08 -1.13 2.14; F3 -2.25 -0.88 1.91; F4 -0.26 -2.32 3.12; Al(s) -2.06 -1.10 0.14; Ru(s) 0.57 -1.10 0.11"}}, "notes": ["No barrier was sought between the gas and its adsorbed state."], "run_times": ["a search for a fragment's poses with the learned potential PET-MAD (68 atoms): 540 s on 16 vCPUs (Intel Xeon).", "a search for a step's saddles with the learned potential PET-MAD (68 atoms): 405 s on 16 vCPUs (Intel Xeon).", "rev-vdW-DF2 search for a saddle and its ends in our DFT code, with the learned potential PET-MAD choosing the steps (68 atoms): 664 s on 16 vCPUs (Intel Xeon).", "rev-vdW-DF2 relaxation of a slab in our DFT code (64 atoms): 22 s on 16 vCPUs (AMD EPYC).", "rev-vdW-DF2 single point on a slab in our DFT code, with a search for lower electronic states, 3 runs (64 to 68 atoms): 40 to 566 s each on 16 vCPUs (AMD EPYC, Intel Xeon).", "r²SCAN+rVV10 single point on a slab in our DFT code, with a search for lower electronic states, 2 runs (64 to 68 atoms): 60 to 143 s each on 16 vCPUs (AMD EPYC, Intel Xeon).", "optB88-vdW single point on a slab in our DFT code, with a search for lower electronic states, 2 runs (64 to 68 atoms): 27 to 61 s each on 16 vCPUs (AMD EPYC, Intel Xeon).", "RPBE single point on a slab in our DFT code, with a search for lower electronic states, 2 runs (64 to 68 atoms): 22 to 35 s each on 16 vCPUs (Intel Xeon).", "searches for saddles and their ends with a learned potential, and not DFT (68 atoms): 21 s on one shared H100.", "rev-vdW-DF2 force constants of an adsorbate by finite differences in our DFT code (68 atoms): 137 s on 16 vCPUs (AMD EPYC)."]}